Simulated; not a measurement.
{"formula": "La2Pt7Ga12", "space_group": "P-6", "property": "Bader charges", "method": {"name": "r²SCAN, with Bader's analysis of the density", "program": "our DFT code", "known_error": "In our tests on over 100 crystals, our DFT code's and VASP's mean charges of an element differed by 0.01 e in the median, and by about 0.3 e at most, in perchlorates, where our DFT code's match a calculation with all the electrons."}, "notes": ["Sites are numbered by element in the order of the structure's list, and are given only where an element's atoms differ by 0.05 e or more.", "A Bader charge is not an oxidation state: in a salt it's usually smaller, and in an alloy it also counts how the atoms share the space.", "Our own script averages the atoms' charges, and gives any maximum of the density on a bond between two like atoms of a non-metal or metalloid to those atoms.", "Electrons between the atoms, as in an electride, count as an atom's unless the density has a maximum there.", "The values leave out spin–orbit coupling."], "structure": {"cell": {"a": 10.019, "c": 4.208}, "sites": [["La", "1a", 0, 0, 0], ["La", "1d", "1/3", "2/3", 0.5], ["Pt", "1e", "2/3", "1/3", 0], ["Pt", "3j", 0.0291, 0.4487, 0], ["Pt", "3k", 0.2476, 0.2402, 0.5], ["Ga", "3j", 0.1404, 0.7467, 0], ["Ga", "3j", 0.373, 0.1992, 0], ["Ga", "3k", 0.0182, 0.2778, 0.5], ["Ga", "3k", 0.5384, 0.4181, 0.5]], "relaxed_in": "r²SCAN", "starting_structure": "a calculated one from the Alexandria database"}, "values": {"mean_charges_e": {"La": 1.63, "Pt": -1.36, "Ga": 0.52}, "charges_of_unlike_sites_e": {"Pt1": -1.15, "Pt2": -1.29, "Pt3": -1.5, "Ga1": 0.41, "Ga2": 0.58, "Ga3": 0.48, "Ga4": 0.63}, "mean_basin_volumes_Å3": {"La": 21.2, "Pt": 22.9, "Ga": 13.6}}, "ground_state": {"method": "r²SCAN", "program": "our DFT code", "energy_above_hull_meV_per_atom": 29, "magnetic_order": "none"}, "run_times": {"this_property": ["Our DFT code, r²SCAN single point with Bader charges (21 atoms, 300 k-points): 23 s on 16 vCPUs (AMD EPYC)."]}}